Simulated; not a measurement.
{"formula": "C11H8Cl2N2OZn", "space_group": "C2/c", "property": "Seebeck coefficient against doping and temperature", "of": {"carriers": "electrons"}, "method": {"name": "Boltzmann equation at a constant relaxation time, on HSE06's bands with spin–orbit coupling, as our own script fitted them to its levels and r²SCAN's", "program": "The DFT code and BoltzTraP2 26.3.1", "known_error": "In our only tests with gaps over 1 eV in r²SCAN, on three oxides and TiCoSb, whose gaps reach 2.2 eV, it fell short of all 14 measured coefficients, typically by a third."}, "notes": ["BoltzTraP2 interpolated the bands from 50 k-points that symmetry leaves distinct, and misses further points near the edges by about 2 meV.", "Each mass is that of one parabolic band with as many electrons and the same conductivity or Seebeck coefficient.", "The values without an axis are for grains of all orientations side by side. In so low a symmetry the axes are the conductivity's principal ones, which are found anew at each doping and temperature.", "While one sign of carrier conducts, the coefficient depends on how the relaxation time changes with energy, and not on its length. The second set of values has scattering in proportion to the density of states, which in doped crystals missed measurements by more, nearly always falling short, and sometimes had the wrong sign.", "The highest power factor is sought among the dopings of 10¹⁷ to 10²¹ per cm³ that give the coefficient the carriers' own sign, and leave the Fermi level within 0.5 eV of the gap.", "Doping only moves the Fermi level in the static crystal's bands, which is crude at 10²¹ per cm³. Phonon drag and polarons are left out, and whether the crystal can be so doped or so heated isn't calculated.", "The remaining notes are on the crystal's structure and ground state.", "The gap in r²SCAN+rVV10 is typically 20 to 30% too narrow, by our tests."], "caution": "Some of these results are doubtful; see the notes after them.", "values": {"net_doping_per_cm3": [1e+18, 1e+19, 1e+20, 1e+21], "seebeck_coefficient_microvolt_per_K": {"300 K": [-657, -459, -263, -79], "600 K": [-720, -522, -324, -125], "900 K": [-743, -545, -346, -142]}, "seebeck_coefficient_with_scattering_by_density_of_states_microvolt_per_K": {"300 K": [-602, -404, -209, -32], "600 K": [-683, -484, -287, -94], "900 K": [-720, -522, -324, -126]}, "seebeck_coefficient_by_axis_microvolt_per_K": {"best conducting": {"300 K": [-670, -472, -275, -94], "600 K": [-732, -534, -336, -138], "900 K": [-753, -554, -355, -152]}, "second": {"300 K": [-650, -452, -255, -71], "600 K": [-712, -514, -316, -116], "900 K": [-736, -538, -339, -135]}, "third": {"300 K": [-635, -437, -239, -38], "600 K": [-689, -491, -292, -87], "900 K": [-714, -516, -317, -110]}}, "conductivity_over_relaxation_time_1e18_per_ohm_m_s": {"300 K": [0.0047, 0.047, 0.45, 3.0], "600 K": [0.0026, 0.026, 0.25, 1.9], "900 K": [0.0017, 0.017, 0.17, 1.4]}, "conductivity_over_relaxation_time_by_axis_1e18_per_ohm_m_s": {"best conducting": {"300 K": [0.0077, 0.077, 0.74, 5.4], "600 K": [0.0046, 0.046, 0.45, 3.7], "900 K": [0.0033, 0.033, 0.32, 2.8]}, "second": {"300 K": [0.0033, 0.033, 0.31, 2.0], "600 K": [0.0017, 0.017, 0.16, 1.2], "900 K": [0.0011, 0.011, 0.11, 0.86]}, "third": {"300 K": [0.0032, 0.032, 0.3, 1.6], "600 K": [0.0014, 0.014, 0.13, 0.88], "900 K": [0.00081, 0.0081, 0.078, 0.58]}}, "fermi_level_above_the_conduction_band_bottom_eV": {"300 K": [-0.14, -0.08, -0.02, 0.06], "600 K": [-0.35, -0.23, -0.11, 0.03], "900 K": [-0.57, -0.39, -0.21, -0.01]}, "conductivity_mass_in_electron_masses": {"300 K": [6.0, 6.0, 6.2, 9.4], "600 K": [11, 11, 11, 15], "900 K": [16, 16, 17, 20]}, "seebeck_mass_in_electron_masses": {"300 K": [3.6, 3.6, 3.5, 2.8], "600 K": [2.9, 2.9, 2.9, 2.4], "900 K": [2.3, 2.3, 2.3, 1.9]}, "highest_power_factor_over_relaxation_time_1e10_W_per_m_K2_s": {"300 K": 3.7, "600 K": 3.8, "900 K": 3.3}, "doping_at_that_power_factor_per_cm3": {"300 K": 3e+20, "600 K": 4e+20, "900 K": 5e+20}, "seebeck_coefficient_at_that_power_factor_microvolt_per_K": {"300 K": -183, "600 K": -198, "900 K": -198}, "gap_of_these_bands_eV": 4.15}, "structure": {"cell": {"a": 9.552, "b": 15.36, "c": 7.836, "beta": 92.56}, "sites": [["N", "8f", 0.1002, 0.2081, 0.1022], ["H", "8f", 0.067, 0.2016, 0.5738], ["H", "8f", 0.1172, 0.4222, 0.8694], ["H", "8f", 0.2288, 0.2955, 0.7283], ["H", "8f", 0.2524, 0.0069, 0.884], ["Zn", "4e", 0, 0.296, 0.25], ["C", "4e", 0, 0.9473, 0.25], ["C", "8f", 0.0332, 0.1729, 0.965], ["C", "8f", 0.0849, 0.1002, 0.8836], ["C", "8f", 0.212, 0.0645, 0.9442], ["C", "8f", 0.2227, 0.1741, 0.159], ["C", "8f", 0.2169, 0.3969, 0.9182], ["O", "4e", 0, 0.0266, 0.25], ["Cl", "8f", 0.1498, 0.3658, 0.4244]], "relaxed_in": "r²SCAN+rVV10", "starting_structure": "a measured one from the Crystallography Open Database"}, "ground_state": {"method": "r²SCAN+rVV10", "program": "dft", "energy_above_hull_meV_per_atom": 247, "magnetic_order": "none"}, "notes_on_the_results": {"notes": ["The electrons are so heavy that they may hop rather than move in bands, which the calculation assumes.", "The bands are r²SCAN's, corrected by a fit to HSE06's own levels at 35 k-points. Near the edges the fit misses a point that is left out of it by about 8 meV, on average.", "The bands have a gap of 4.15 eV, against a gap of 3.01 eV in r²SCAN with spin–orbit coupling.", "Within 0.3 eV of their bottom, the conduction bands have minima at Γ (one valley) and at the zone-boundary point k = (0.5, 0.5, 0) (one valley, 0.12 eV higher). Here k is in the reciprocal axes of the conventional cell. Near the valence band's top the fit misses one of HSE06's own levels by 26 meV. Valleys with a barrier of under 15 meV between them count as one.", "The remaining notes are on the crystal's structure and ground state.", "Its volume ends 6% smaller than in the measured structure from which it began. The calculation leaves out thermal and zero-point expansion."]}, "run_times": {"this_property": ["r²SCAN single point, 2 runs (50 atoms): 9 s (3×3×3 k-mesh) and 14 s (72 k-points) on 16 vCPUs (AMD EPYC).", "r²SCAN single point with band energies, 2 runs (50 atoms, 3×3×3 k-mesh): 10 s (bands at 5 k-points) and 26 s (bands at 60 k-points) on 16 vCPUs (AMD EPYC).", "r²SCAN+SOC single point with band energies, 4 runs (50 atoms, 3×3×3 k-mesh): from 30 s (bands at 5 k-points) to 1.7 min (bands at 33 k-points) on 16 vCPUs (Intel Xeon), summing to 3.8 min.", "Gaussian-process model of a hybrid's correction to the bands, 3 runs: 2 to 3 s each on 4 vCPUs (AMD EPYC), summing to 7 s.", "HSE06+SOC single point with band energies, 4 runs (50 atoms, 8 k-points, light settings): from 2.4 min (bands at 6 k-points) to 3.6 min (bands at 9 k-points) on 32 vCPUs (Intel Xeon), summing to 13 min.", "BoltzTraP2, band interpolation and Boltzmann transport (50 atoms, 24 bands, 50 irreducible k-points): 6 s on 4 vCPUs (AMD EPYC).", "BoltzTraP2, band interpolation and search for valleys (50 atoms, 24 bands, 50 irreducible k-points): 4 s on 4 vCPUs (AMD EPYC).", "Together these used 8.0 vCPU-hours."]}}